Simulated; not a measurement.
{"formula": "Na3Ac2NpTe6", "space_group": "C2/m", "property": "band gap", "method": {"name": "HSE06, without phonons or spin–orbit coupling", "program": "dft", "known_error": "We have no test on such magnets, and in our tests on four magnetic dioxides of actinides HSE06 missed the measured gap by 0.3 eV on average."}, "notes": ["Whether the gap is direct is judged in the zone of the magnetic cell, which is twice as large as the crystal's primitive cell and folds its bands.", "Spin–orbit coupling, which is left out, splits a partly filled f shell, and may change this gap markedly.", "The remaining notes are on the crystal's structure and ground state.", "A partly filled 5f shell has several states in r²SCAN, and a calculation can end in one that is up to 0.1 eV per atom above the lowest, with another gap and another ranking of the magnetic orders.", "The ground state's moments on neptunium are the spins alone, without the orbital moments that spin–orbit coupling brings. The real moments on neptunium, and their order, may be quite different, or they may vanish.", "r²SCAN+rVV10 can choose the wrong magnetic order, or give one to a crystal that really has none."], "caution": "The crystal's structure or ground state is in some doubt; see the notes after the results.", "values": {"band_gap_eV": 2.02, "gap_type": "indirect", "least_direct_gap_eV": 2.16, "band_gap_with_spin_orbit_eV": null}, "structure": {"cell": {"a": 20.067, "b": 4.674, "c": 9.189, "beta": 101.76}, "sites": [["Na", "2a", 0, 0, 0], ["Na", "4i", 0.3325, 0, 0.666], ["Ac", "4i", 0.3348, 0, 0.17], ["Np", "2c", 0, 0, 0.5], ["Te", "4i", 0.1625, 0, 0.5748], ["Te", "4i", 0.1654, 0, 0.0864], ["Te", "4i", 0.4976, 0, 0.737]], "relaxed_in": "r²SCAN+rVV10", "starting_structure": "a calculated one from the Alexandria database"}, "ground_state": {"method": "r²SCAN+rVV10", "program": "dft", "energy_above_hull_meV_per_atom": 5, "band_gap_eV": 1.42, "band_gap_with_spin_orbit_eV": 1.17, "magnetic_order": "antiferromagnetic"}, "notes_on_the_results": {"notes": ["HSE06 with spin–orbit coupling isn't set up here for magnets. The change that the coupling makes in r²SCAN+rVV10 would leave a gap of 1.77 eV, but what it does to this partly filled shell there needn't hold in HSE06.", "The remaining notes are on the crystal's structure and ground state.", "The ground state's band edges weren't searched for again with spin–orbit coupling, so its gap with that may be too wide."]}, "run_times": {"this_property": ["HSE06 single point with band energies, 2 runs (24 atoms, 8 k-points, bands at 3 k-points, spin-polarised): 78 min to 3.2 h each on 32 vCPUs (Intel Xeon).", "PBEsol+U single point, with its SCF unconverged, 2 runs (24 atoms, 4 k-points, spin-polarised): 6.1 to 11 min each on 4 vCPUs (Intel Xeon).", "PBEsol+U single point (24 atoms, 4 k-points, spin-polarised): 8.3 min on 16 vCPUs (Intel Xeon).", "PBEsol+U single point (24 atoms, 4 k-points, spin-polarised): 73 s on 4 vCPUs (Intel Xeon).", "PBEsol+U search for the lowest filling of the orbitals (24 atoms, 4 k-points, spin-polarised, light settings): 6.0 min on 16 vCPUs (Intel Xeon).", "Together these used 149 vCPU-hours."]}}